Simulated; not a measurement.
{"formula": "Ag2SiF8", "space_group": "C2/m", "property": "electric field gradients and quadrupole couplings", "method": {"name": "r²SCAN", "program": "dft", "known_error": "In our tests on 74 crystals, none a known magnet or with a U, 83 quadrupole couplings lay typically 10% from the measured ones, but small ones can be far off, and in four salts with nearly degenerate d orbitals Fe's Mössbauer splittings were mostly 1.6 to 3 times too large."}, "notes": ["The gradients are for atoms at rest. Vzz is the tensor's principal value of largest size. A site's number counts its element's sites in the structure's order.", "The gradients are those of the magnetic state, whose order, uneven filling of the orbitals or slight distortion can give a site a gradient or an asymmetry that the structure's symmetry forbids. Where it makes a site's atoms differ, the largest is given.", "The remaining notes are on the crystal's structure and ground state.", "r²SCAN can choose the wrong magnetic order, or give one to a crystal that really has none."], "caution": "Some of these results are doubtful; see the notes after them.", "structure": {"cell": {"a": 8.757, "b": 6.974, "c": 4.58, "beta": 92.4}, "sites": [["Ag", "4i", 0.3584, 0, 0.7468], ["Si", "2a", 0, 0, 0], ["F", "4i", 0.1208, 0, 0.7121], ["F", "4i", 0.4088, 0, 0.2575], ["F", "8j", 0.1095, 0.1689, 0.1657]], "relaxed_in": "r²SCAN", "starting_structure": "a calculated one from the Alexandria database"}, "values": {"sites": {"Ag": {"Vzz_1e21_V_per_m2": 19.7, "asymmetry": 0.49, "Vzz_axis": "along a (towards a neighbouring F)"}, "Si": {"Vzz_1e21_V_per_m2": 2.06, "asymmetry": 0.0}, "F1": {"Vzz_1e21_V_per_m2": 14.0, "asymmetry": 0.55}, "F2": {"Vzz_1e21_V_per_m2": -13.4, "asymmetry": 0.8}, "F3": {"Vzz_1e21_V_per_m2": 13.9, "asymmetry": 0.09}}}, "ground_state": {"method": "r²SCAN", "program": "dft", "energy_above_hull_meV_per_atom": 42, "magnetic_order": "antiferromagnetic"}, "notes_on_the_results": {"notes": ["By Löwdin's projections, Ag's d orbitals hold 9.36 electrons, and dxy + dx²−y² − (dxz + dyz)/2 − dz² is +0.59, with z along the axis of Vzz. These counts move charge from anions to cations, so they compare only between sites with like neighbours, and to about 0.03 electron. A positive imbalance makes Vzz more positive, but uneven p orbitals, which aren't counted, often outweigh it.", "Where the asymmetry is near 1, Vzz's sign and axis say little.", "The remaining notes are on the crystal's structure and ground state.", "Without a U, the gap in r²SCAN of a compound with moments on an open d shell can be several times too narrow."]}, "run_times": {"this_property": ["r²SCAN single point with electric field gradients (22 atoms, 144 k-points, spin-polarised): 20 s on 16 vCPUs (AMD EPYC).", "r²SCAN single point (22 atoms, 144 k-points, spin-polarised): 23 s on 16 vCPUs (AMD EPYC).", "Together these used 11 vCPU-minutes."]}}